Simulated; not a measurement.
{"formula": "Mg2TaN3", "space_group": "C2/m", "property": "point defect", "of": {"defect": "Al on Mg's site", "site": ["Mg", "2d", 0, 0.5, 0.5]}, "method": {"name": "r²SCAN supercell at one k-point, searched from several starting structures in PBEsol, corrected for its size, and set against HSE06's band edges", "program": "VASP 6.6.1, with our DFT code for the band edges and the permittivity, and pydefect 0.10.1 for the correction", "known_error": "Twenty donors' levels were 0.15 eV from measured ones on average, but the seven deeper than 0.1 eV were 0.4 off and the worst 1.4; formation energies were 0.5 eV off for Schottky and Frenkel pairs, nearly all in halides, and a like calculation of neutral oxygen vacancies was 0.8 eV off."}, "notes": ["Charges from +1 to −1 were calculated, in a supercell of 96 atoms whose images lie 10.7 Å apart. There, at one mean-value k-point, away from Γ, VASP relaxed twelve defect structures with PBEsol, and then, with r²SCAN, the best at each charge that the defect held. A relaxation stops, often at its first step in the second functional, once it is predicted to gain under 4 meV more in the first or 8 meV in the second, and that gain is counted. One that runs out of steps may have up to 50 meV left. The size correction (after Kumagai and Oba) uses a static permittivity of 22 to 81 by axis. Of three sites it is on the one that is lowest at a charge of +1, by 0.19 and 0.20 eV in PBEsol. Its other charges were started only there, and on another site its levels may differ.", "Only the nearest neighbours are listed, so longer bonds may be left out.", "The remaining notes are on the crystal's structure and ground state.", "The gap in r²SCAN is typically 20 to 30% too narrow, by our tests."], "caution": "Some of these results are doubtful; see the notes after them.", "structure": {"cell": {"a": 5.35, "b": 9.251, "c": 5.351, "beta": 109.64}, "sites": [["Mg", "2a", 0, 0, 0], ["Mg", "2d", 0, 0.5, 0.5], ["Mg", "4g", 0, 0.3372, 0], ["Ta", "4h", 0, 0.168, 0.5], ["N", "4i", 0.2308, 0, 0.7377], ["N", "8j", 0.2479, 0.1743, 0.2672]], "relaxed_in": "r²SCAN", "starting_structure": "a guess, made by putting other elements into another crystal's structure, and relaxing or resizing it with learned potentials"}, "values": {"host_band_gap_eV": 2.13, "stable_charges": [1, 0], "transition_levels": [{"charges": "+1/0", "above_valence_band_eV": 2.13, "below_conduction_band_eV": 0.0, "kind": "shallow donor"}], "formation_energy_with_fermi_level_at_valence_band_top_eV": {"+1": -1.04, "0": 1.09}, "formation_energy_with_fermi_level_in_mid_gap_eV": 0.03, "growth_for_these_energies": {"favours_the_defect": "most", "chemical_potentials_from_elements_at_0_K_eV": {"Al": -0.78, "Mg": 0.0}, "in_equilibrium_with": ["solid AlN from the Materials Project", "solid MgTa₂N₃ from the Materials Project"]}}, "ground_state": {"method": "r²SCAN", "program": "our DFT code", "energy_above_hull_meV_per_atom": 0, "magnetic_order": "none"}, "notes_on_the_results": {"notes": ["Aligned by the mean electrostatic potential, HSE06's valence-band top lies 0.52 eV below r²SCAN's, and its conduction-band bottom 0.08 eV above r²SCAN's, whose gap is 1.54 eV with the supercell's settings. These values leave out spin–orbit coupling, which narrows the ground state's gap by 0.03 eV. Unless it is said below, a deep level stays put while those edges move, so its depth changes by that edge's shift.", "The level (+1/0) is shallow: no deeper state of its electron was found by a search that began in PBEsol, and a hydrogen-like model with a calculated band mass of 0.42 free-electron masses binds it by under 0.01 eV.", "At a charge of +1, it has 6 N at 2.10 to 2.13 Å, where Mg had 6 N at 2.21 Å.", "At a charge of −1 the extra electrons spread widely from each of the search's usual starting structures that settled in PBEsol, whose conduction band lies too low. So four distorted starting structures were relaxed again at a k-point where that band lies 0.34 eV higher. None gave a settled structure with those electrons localised in the gap. A DX centre isn't ruled out.", "N₂ is taken as no richer than at 1000 K and 1 bar, and all else is at 0 K. With the Fermi level less than 1.04 eV above the valence-band top its energy is below zero, so it would form until it had pushed the Fermi level back."]}, "run_times": {"this_property": ["Our DFT code, r²SCAN single point (12 atoms, 84 k-points): 6 s on 4 vCPUs (AMD EPYC).", "Our DFT code, HSE06 single point with band energies (12 atoms, 84 k-points, bands at 2 k-points): 51 s on 16 vCPUs (AMD EPYC).", "Our DFT code, r²SCAN single point with band energies (12 atoms, 180 k-points, bands at 4 k-points): 6 s on 4 vCPUs (AMD EPYC).", "Our DFT code, r²SCAN DFPT Γ-point phonons, permittivity and Born charges with their ground state (12 atoms, 5×5×5 k-mesh, further k-points of its own for the field's response): 26 s on 16 vCPUs (AMD EPYC).", "pydefect, finite-size charge corrections, 11 runs: 2 to 4 s each on 4 vCPUs, summing to 32 s.", "Its runs, timed or not, include those on the perfect crystal, and any on an element, but not those behind its hull of competing phases."]}}